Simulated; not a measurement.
{"formula": "Ba2OsH6", "space_group": "Fm-3m", "property": "lattice thermal conductivity", "of": {"temperature_K": 300}, "method": {"name": "the phonons' Boltzmann equation with three-phonon, four-phonon and isotope scattering, and wave-like tunnelling between branches, on forces from r²SCAN", "program": "The DFT code, phono3py 4.13 and FourPhonon 1.3, with our own scripts for the force constants", "known_error": "In our test of r²SCAN near 300 K on 7 crystals with such strongly damped phonons, it was typically a factor of 1.4 from the measured value, and mostly too low. None of those was a metal or a magnet, or held hydrogen."}, "notes": ["The crystal is taken as perfectly ordered, and any mixing of its elements on one kind of site, as in a solid solution, would usually lower the conductivity, and greatly if their masses differ widely.", "The conductivity is a mean over directions, for the perfect lattice as it is at 0 K, whether or not that survives to this temperature.", "The force constants were fitted to the forces in 56 randomly displaced supercells, with Born charges found by perturbation theory with r²SCAN.", "The strongest bonds set the cubic forces' share, which says little of a loosely held atom.", "The carriers' medians are weighted by the heat that each mode carries, and that of the free path needn't be the product of the other two. These medians follow whichever modes still carry the heat, so more scattering can raise them.", "Branches are counted from the lowest at each wavevector.", "The phonons' mesh has 1,331 wavevectors, and a listed mode's share of the heat is that of all its equivalent wavevectors together. The modes nearest Γ also stand for the longer waves that the mesh misses, so their shares, and those of the lowest frequencies, depend on the mesh.", "Tunnelling between branches is in the conductivity, and is left out of the shares of the heat and of the medians.", "Hydrogen's zero-point motion is large, and its effect on the force constants is left out. In our test, r²SCAN gave LiH 1.5 times its measured conductivity, and NaH 3 times a pressed pellet's.", "Wavevectors q are in the reciprocal axes of the conventional cell.", "The values leave out spin–orbit coupling.", "The remaining notes are on the crystal's structure and ground state.", "The gap in r²SCAN is typically 20 to 30% too narrow, by our tests.", "With spin–orbit coupling a gap in r²SCAN is usually too narrow, so it needn't be nearer the real one than the gap without."], "caution": "Some of these results are doubtful; see the notes after them.", "values": {"conductivity_W_per_m_K": 9.1, "isotopically_pure_conductivity_W_per_m_K": 9.2, "conductivity_in_100_nm_grains_W_per_m_K": 5.6, "frequency_below_which_heat_is_carried_in_100_nm_grains_cm-1": {"50%": 65, "90%": 104}, "percent_of_heat_by_the_lowest_three_branches_in_100_nm_grains": 65, "lattice_thermal_diffusivity_mm2_per_s": 6.2, "isochoric_heat_capacity_MJ_per_m3_K": 1.47, "heat_carriers": {"median_free_path_nm": 49, "median_speed_km_per_s": 1.9, "median_lifetime_ps": 24, "percent_of_heat_capacity_that_carries_half_the_heat": 3.7}, "frequency_below_which_heat_is_carried_cm-1": {"50%": 57, "90%": 102}, "percent_of_heat_by_frequency_cm-1": {"0 to 20": 11, "20 to 40": 19, "40 to 60": 25, "60 to 80": 16, "80 to 100": 19, "100 to 120": 7, "over 120": 4}, "percent_of_heat_by_branch": {"1": 18, "2": 29, "3": 27, "4": 6, "5": 7, "6": 6, "7 to 27": 6}, "modes_that_carry_the_most_heat": [{"branch": 2, "at": "q = (1/11, 1/11, 1/11)", "equivalent_wavevectors": 8, "frequency_cm-1": 13, "speed_km_per_s": 2.0, "lifetime_ps": 240, "percent_of_heat": 3.9}, {"branch": 1, "at": "q = (1/11, 1/11, 1/11)", "equivalent_wavevectors": 8, "frequency_cm-1": 13, "speed_km_per_s": 2.0, "lifetime_ps": 240, "percent_of_heat": 3.9}, {"branch": 3, "at": "q = (2/11, 0, 0)", "equivalent_wavevectors": 6, "frequency_cm-1": 28, "speed_km_per_s": 3.7, "lifetime_ps": 73, "percent_of_heat": 2.7}, {"branch": 3, "at": "q = (1/11, 1/11, 1/11)", "equivalent_wavevectors": 8, "frequency_cm-1": 22, "speed_km_per_s": 3.4, "lifetime_ps": 58, "percent_of_heat": 2.6}, {"branch": 3, "at": "q = (3/11, 1/11, 1/11)", "equivalent_wavevectors": 24, "frequency_cm-1": 44, "speed_km_per_s": 3.4, "lifetime_ps": 25, "percent_of_heat": 2.5}, {"branch": 2, "at": "q = (2/11, 2/11, 0)", "equivalent_wavevectors": 12, "frequency_cm-1": 23, "speed_km_per_s": 2.1, "lifetime_ps": 120, "percent_of_heat": 2.5}, {"branch": 3, "at": "q = (5/11, 3/11, 1/11)", "equivalent_wavevectors": 48, "frequency_cm-1": 73, "speed_km_per_s": 2.7, "lifetime_ps": 21, "percent_of_heat": 2.3}, {"branch": 3, "at": "q = (5/11, 1/11, 1/11)", "equivalent_wavevectors": 24, "frequency_cm-1": 69, "speed_km_per_s": 3.2, "lifetime_ps": 30, "percent_of_heat": 2.2}], "heat_capacity_weighted_anharmonic_linewidth_percent_of_frequency": 4.8, "that_linewidth_without_four_phonon_scattering_percent": 1.3, "cubic_forces_at_classical_thermal_displacements_percent_of_harmonic": 20, "four_phonon_percent_of_heat_carrying_phonons_scattering": 10, "tunnelling_percent_of_conductivity": 2}, "structure": {"cell": {"a": 8.056}, "sites": [["Ba", "8c", 0.25, 0.25, 0.25], ["Os", "4a", 0, 0, 0], ["H", "24e", 0.215, 0, 0]], "relaxed_in": "r²SCAN", "starting_structure": "a calculated one from the Materials Project"}, "ground_state": {"method": "r²SCAN", "program": "dft", "energy_above_hull_meV_per_atom": 0, "magnetic_order": "none"}, "notes_on_the_results": {"notes": ["The conductivity would be 15% higher without four-phonon scattering, and 3% lower in the relaxation-time approximation.", "Our own correction for the longest sound waves, which phono3py's mesh samples poorly, gives 8% of the conductivity.", "The grains' walls are taken to scatter every phonon. The conductivity in grains includes 0.16 W/(m K) of tunnelling, which was calculated again with the walls' scattering added to the modes' widths.", "By the fitted force constants, the lowest optical mode at Γ is 100 cm⁻¹, with 100% of its kinetic energy on Ba; and the lowest mode of the waves that double the cell, at L, is 55 cm⁻¹, moving the atoms mostly across the wavevector, with 51% of its kinetic energy on Os and 48% on Ba. A mode can be low because its atoms are heavy, so these shares needn't show which atom is held most loosely.", "At 300 K its phonons are strongly damped. Heat then also shifts their frequencies, which is left out, and can change the value by a third or more.", "The widths and the four-phonon share may be too high, and the conductivity too low, since the crystal has stiff bonds, with phonons up to 1850 cm⁻¹, and where such bonds swing, as in a molecular ion, this method can overstate four-phonon scattering.", "A separate calculation of its harmonic spectrum, by frozen waves, found no imaginary mode at its own wavevectors."]}, "run_times": {"this_property": ["Drawing of randomly displaced supercells: 1 s on 4 vCPUs (AMD EPYC).", "r²SCAN single point, 48 runs: from 10 s (27 atoms, 12 k-points) to 27 s (45 atoms, 9 k-points) on 4 vCPUs (AMD EPYC), summing to 14 min.", "r²SCAN single point, 12 runs: from 8 s (27 atoms, 36 k-points) to 11 s (45 atoms, 16 k-points) on 16 vCPUs (AMD EPYC), summing to 1.9 min.", "r²SCAN DFPT permittivity and Born charges with their ground state (9 atoms, 5×5×5 k-mesh, further k-points of its own for the field's response): 14 s on 4 vCPUs (AMD EPYC).", "phono3py and FourPhonon, phonon Boltzmann transport with three-phonon scattering and randomly sampled four-phonon processes, after a fit of force constants to given forces (9 atoms, 1,331 three-phonon q-points): 56 s on 16 vCPUs (Intel Xeon).", "Together these used 1.7 vCPU-hours."]}}